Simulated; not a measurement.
{"formula": "Li2GeO3", "space_group": "Cmc2_1", "property": "the elastic constants, and the bulk, shear and Young's moduli, in a hybrid", "method": {"name": "small strains in a hybrid, starting from the crystal as relaxed in HSEsol", "program": "dft", "run_in": "HSEsol", "as_run": ["The DFT code strained the relaxed crystal in HSEsol. Its stresses are corrected for a coarse k-mesh by runs of r²SCAN."], "in_general": "The crystal is strained slightly along each independent direction, in the hybrid that relaxed it and its own magnetic order. Each cell's atoms are relaxed on a coarse k-mesh, and r²SCAN's change of stress on a fine one corrects for that, except in a magnetic or correlated insulator, or where a strain nearly closes r²SCAN's gap. The moduli are Hill's means at 0 K. The DFT code relaxes the crystal and each strained cell's atoms, and gives the stresses. Our own scripts combine them and fit the constants."}, "notes": ["The DFT code strained the relaxed crystal in HSEsol. Its stresses are corrected for a coarse k-mesh by runs of r²SCAN."], "structure": {"cell": {"a": 9.54, "b": 5.417, "c": 4.806}, "sites": [["Li", "8b", 0.176, 0.1577, 0], ["Ge", "4a", 0, 0.3209, 0.4917], ["O", "4a", 0, 0.3663, 0.8629], ["O", "8b", 0.1529, 0.1815, 0.3981]], "relaxed_in": "HSEsol", "starting_structure": "a measured one from the Crystallography Open Database"}, "values": {"bulk_modulus_in_GPa": 77, "shear_modulus_in_GPa": 45, "Young's_modulus_in_GPa": 114}, "notes_on_the_results": {"notes": ["Elastic constants in GPa (atoms relaxed under strains of about 1%, x along a and y in the plane of a and b): C₁₁ = 138, C₁₂ = 47.3, C₁₃ = 50.1, C₂₂ = 125, C₂₃ = 46.9, C₃₃ = 138, C₄₄ = 57.9, C₅₅ = 47.6, C₆₆ = 38.2.", "A polycrystal, by Hill's mean: bulk modulus 76.5 GPa, shear modulus 45.4 GPa, Young's modulus 114 GPa, Poisson's ratio 0.25.", "Held at the hybrid's lattice and not its own, and with its atoms relaxed, r²SCAN gives a bulk modulus of 83.0 GPa and a shear modulus of 45.1 GPa."]}, "run_times": {"this_calculation": ["r²SCAN relaxation in a fixed cell for the elastic constants (12 atoms, 144 k-points, 6 steps): 73 s on 4 vCPUs (Intel Xeon).", "r²SCAN relaxation in a fixed cell for the elastic constants, 6 runs (12 atoms, 144 k-points): from 16 s (5 steps) to 34 s (6 steps) on 16 vCPUs, summing to 2.5 min.", "HSEsol relaxation in a fixed cell for the elastic constants, 6 runs (12 atoms, 36 k-points): from 44 s to 2.4 min (both of those: 4 steps) on 16 vCPUs, summing to 7.8 min.", "r²SCAN single point for the elastic constants, 12 runs (12 atoms): from 3 s (36 k-points) to 12 s (144 k-points) on 4 vCPUs, summing to 85 s.", "Together these used 2.9 vCPU-hours."]}}